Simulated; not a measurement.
{"formula": "Hg3USe2F6", "space_group": "C2/m", "property": "effective masses", "method": {"name": "r²SCAN+rVV10 without spin–orbit coupling or phonons, as the bare bands' conductivity masses, averaged over each edge's carriers at 300 K", "program": "The DFT code and BoltzTraP2 26.3.1", "known_error": "We have no test on magnets or on f bands, whose masses depend strongly on the functional."}, "notes": ["A carrier's mass is the harmonic mean over directions.", "The distance to the next band is the least at one k-point, among the states within 0.1 eV of the edge.", "The masses are averaged over magnetic domains.", "The moments are held in their order, which a real crystal may have lost at 300 K. Another order, even of nearly the same energy, can halve or double a heavy mass.", "In reality an actinide's 5f bands are much changed by spin–orbit coupling and by correlation, which are left out, so the figures for any edge that is made of them are only a rough guide.", "The remaining notes are on the crystal's structure and ground state.", "A partly filled 5f shell has several states in r²SCAN, and a calculation can end in one that is up to 0.1 eV per atom above the lowest, with another gap and another ranking of the magnetic orders.", "The ground state's moments on uranium are the spins alone, without the orbital moments that spin–orbit coupling brings. The real moments on uranium, and their order, may be quite different, or they may vanish.", "r²SCAN puts the filled 5f levels of uranium too high and the empty ones too low, so the real gap may be much wider than r²SCAN's, as it was by 1.5 to 2 eV in our tests of three dioxides.", "r²SCAN+rVV10 can choose the wrong magnetic order, or give one to a crystal that really has none."], "caution": "Some of these results are doubtful; see the notes after them.", "values": {"electron_mass_mₑ": 2.9, "electron_masses_by_direction_mₑ": {"at 5° from a": 1.9, "along b": 2.4, "at 5° from the normal to the ab plane": 11}, "electron_mass_within_layers_mₑ": 2.4, "electron_density_of_states_mass_mₑ": 5.3, "effective_density_of_conduction_states_at_300_K_per_cm3": 3e+20, "distance_to_the_next_conduction_band_of_its_spin_eV": 0.04, "hole_mass_mₑ": 2.6, "hole_masses_by_direction_mₑ": {"along a": 1.9, "along b": 2.1, "normal to the ab plane": 6.1}, "hole_mass_within_layers_mₑ": 2.2, "hole_density_of_states_mass_mₑ": 3.9, "effective_density_of_valence_states_at_300_K_per_cm3": 2e+20, "distance_to_the_next_valence_band_of_its_spin_eV": 1.52}, "structure": {"cell": {"a": 15.181, "b": 7.479, "c": 4.475, "beta": 106.13}, "sites": [["Hg", "2a", 0, 0, 0], ["Hg", "4f", 0.25, 0.25, 0.5], ["U", "2d", 0, 0.5, 0.5], ["Se", "4i", 0.194, 0, 0.1301], ["F", "4i", 0.4168, 0, 0.8056], ["F", "8j", 0.0865, 0.2919, 0.7053]], "relaxed_in": "r²SCAN+rVV10", "starting_structure": "a calculated one from the Alexandria database"}, "ground_state": {"method": "r²SCAN+rVV10", "program": "dft", "energy_above_hull_meV_per_atom": 39, "magnetic_order": "antiferromagnetic"}, "notes_on_the_results": {"notes": ["The gap of these bands, 0.24 eV, is well under HSE06's, 0.71, so their edges may be other states than the real ones, or have other shapes.", "The magnetic cell is twice as large as the crystal's primitive cell. That folds the bands, so the next band can be the same one, brought from another wavevector.", "The remaining notes are on the crystal's structure and ground state.", "The ground state's band edges weren't searched for again with spin–orbit coupling, so its gap with that may be too wide."]}, "run_times": {"this_property": ["r²SCAN+rVV10 single point with band energies, 6 runs (24 atoms, 192 k-points, spin-polarised): from 2.3 min (bands at 63 k-points) to 8.8 min (bands at 270 k-points) on 16 vCPUs, summing to 31 min.", "BoltzTraP2, band interpolation and Boltzmann transport (24 atoms, 20 bands, 575 irreducible k-points): 9 s on 4 vCPUs (AMD EPYC).", "Together these used 8.3 vCPU-hours."]}}